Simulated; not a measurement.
{"formula": "V2(PO4)3", "space_group": "P2_1/c", "property": "effective masses", "method": {"name": "r²SCAN+U without spin–orbit coupling or phonons, as the bare bands' conductivity masses, averaged over each edge's carriers at 300 K", "program": "The DFT code and BoltzTraP2 26.3.1"}, "notes": ["A carrier's mass is the harmonic mean over directions.", "The distance to the next band is the least at one k-point, among the states within 0.1 eV of the edge.", "A density-of-states mass is that of one band with both spins which would hold as many carriers.", "The moments are held in their order, which a real crystal may have lost at 300 K. Another order, even of nearly the same energy, can halve or double a heavy mass.", "These masses can depend strongly on the U, and with the same U two codes differed by a quarter in one of our tests. Real carriers in such a crystal may hop as small polarons, which are left out.", "The remaining notes are on the crystal's structure and ground state.", "r²SCAN+U can choose the wrong magnetic order, or give one to a crystal that really has none.", "A U can give moments to a compound with one d electron that really has none, as it does the metal SrVO₃, and VO₂, whose ions really pair."], "caution": "Some of these results are doubtful; see the notes after them.", "values": {"electron_mass_mₑ": 15, "electron_masses_by_direction_mₑ": {"along b": 13, "at 10° from a": 16, "at 10° from the normal to the ab plane": 18}, "electron_density_of_states_mass_mₑ": 9.0, "effective_density_of_conduction_states_at_300_K_per_cm3": 6.8e+20, "conduction_bottom_at": "Γ", "distance_to_the_next_conduction_band_of_its_spin_eV": 0.0, "distance_to_the_conduction_bottom_of_the_other_spin_eV": 0.1, "hole_mass_mₑ": 4.6, "hole_masses_by_direction_mₑ": {"at 2° from the normal to the bc plane": 3.1, "along b": 5.1, "at 2° from c": 7.8}, "hole_density_of_states_mass_mₑ": 2.6, "effective_density_of_valence_states_at_300_K_per_cm3": 1e+20, "valence_top_at": "Γ", "distance_to_the_next_valence_band_of_its_spin_eV": 0.0, "distance_to_the_valence_top_of_the_other_spin_eV": 1.07}, "structure": {"cell": {"a": 8.287, "b": 8.469, "c": 14.202, "beta": 125}, "sites": [["V", "4e", 0.1286, 0.0311, 0.379], ["V", "4e", 0.3704, 0.0296, 0.1162], ["P", "4e", 0.0298, 0.6174, 0.6414], ["P", "4e", 0.2501, 0.1189, 0.6438], ["P", "4e", 0.4618, 0.7486, 0.9926], ["O", "4e", 0.0198, 0.7151, 0.1804], ["O", "4e", 0.0977, 0.5059, 0.7447], ["O", "4e", 0.0959, 0.0824, 0.6691], ["O", "4e", 0.1768, 0.0684, 0.9552], ["O", "4e", 0.1611, 0.0757, 0.5188], ["O", "4e", 0.1786, 0.61, 0.6123], ["O", "4e", 0.2714, 0.6546, 0.9428], ["O", "4e", 0.2846, 0.2014, 0.1592], ["O", "4e", 0.361, 0.1377, 0.4339], ["O", "4e", 0.4364, 0.0252, 0.7237], ["O", "4e", 0.4728, 0.6307, 0.5764], ["O", "4e", 0.4598, 0.6796, 0.394]], "relaxed_in": "r²SCAN+U (U = 1 eV on V)", "starting_structure": "a calculated one from the Materials Project"}, "ground_state": {"method": "r²SCAN+U", "program": "dft", "energy_above_hull_meV_per_atom": 27, "magnetic_order": "ferromagnetic", "kind_of_order_is_decided_in_this_method": false}, "notes_on_the_results": {"notes": ["The gap of these bands, 0.67 eV, is well under HSE06's, 1.99, but HSE06 can overstate the gaps of such compounds, so either may be the nearer.", "The remaining notes are on the crystal's structure and ground state.", "The magnetic order is undecided, since the lowest states are too close to rank with confidence.", "The gap depends on the order: in r²SCAN+U and on the same k-points, another state, with opposed spins and no net moment, has a gap that is 0.10 eV wider."], "on_the_method": {"known_error": "We have no test on magnets or on bands as narrow as its electrons' and holes', whose masses depend strongly on the functional and the U, and whose real carriers often hop as small polarons."}}, "run_times": {"this_property": ["r²SCAN+U single point with band energies, 7 runs (68 atoms, 72 k-points, spin-polarised): from 2.5 min (bands at 25 k-points) to 7.9 min (bands at 209 k-points) on 16 vCPUs (AMD EPYC), summing to 34 min.", "BoltzTraP2, band interpolation and Boltzmann transport (68 atoms, 28 bands, 377 irreducible k-points): 8 s on 4 vCPUs (AMD EPYC).", "Together these used 9.0 vCPU-hours."]}}